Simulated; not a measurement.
{"fragment": "CoCp(CO)2", "formula": "CoC7H5O2", "covered_by": "I*, 9 in the cell, or 6.1 a nm²", "abbreviations": {"Cp": "cyclopentadienyl, C5H5"}, "face": "CoSi₂(111)", "about": "Part of a network of reactions for the thermal atomic layer deposition of CoSi2 on itself. The slab was cut from the crystal at rev-vdW-DF2's lattice (a = 5.349 Å), and is 10.7 Å thick, with its lowest 50% of atoms held and Si outermost. In rev-vdW-DF2 it had the lowest surface energy of 18 endings of 9 low-index faces that aren't polar, each in its smallest cell, at chemical potentials midway between those of the film's equilibria with its two neighbouring solids. In rev-vdW-DF2's tests of this slab with Cl, CO and an adatom, a finer k-mesh than the energies' moved an energy of adsorption by up to 0.02 eV (1.6%), a wider cell (where the site was the same) by 0.01 eV (1.2%), and more held layers by 0.09 eV (7.5%), where the percentages are of those energies' mean size.", "method": "Plane-wave PAW DFT in our DFT code. rev-vdW-DF2 made the structures and vibrations, from starts that learned potentials proposed, and r²SCAN+rVV10, optB88-vdW and RPBE are single points on those structures. optB88-vdW is close kin to rev-vdW-DF2, so their agreement shows little. RPBE has no dispersion, so it binds large fragments too weakly, to the slab and to each other. A star marks what is adsorbed. Energies are electronic, with no zero-point energy unless they say so. PET-MAD ran with D3 dispersion. The slab is Co48Si96, with its lowest 72 atoms held, in a cell of 1.49 nm² by 32.5 Å, with a dipole correction. Its k-mesh is 2×2 shifted for structures and 3×3 shifted for energies, which are extrapolated from a Gaussian smearing of 0.2 eV. Each energy had a search for lower electronic states. rev-vdW-DF2's also tested for a magnet, and the other methods have spin only where it found one. In a bond or a structure the slab's atoms are marked (s) and the layer's (l), and z is from the slab's highest atom under the layer alone. Atoms count as bonded within 1.22 times the sum of their covalent radii plus 0.1 Å, and hollows of different stacking aren't told apart. Wavenumbers are with the slab held still, so by the reduced mass the stretch of a bond to one of its atoms is too low, by up to about half where that atom is much the lighter. The layer is held still too, so the stretch of a heavy atom's bond to one of its light atoms can be several times too low. The layer's copies are spectators, and whatever the equation names is added to them. Every structure has that same count, which stay whole on the slab but are arranged anew, and its energy is taken against the layer alone, as its own search arranged it, which needn't be the lowest way. What is added can squeeze the spectators into the rest of a small cell, which can cost more than on a wide face at this coverage. Only a metal atom that is added, bare or in a complex, may bond to spectators, and not if one of its ligands is their like. Any other bond to one counts as another species, and so as another step. Whether such a layer would form, or last at a process's temperature, isn't tested here.", "the_layer_alone_in_rev-vdW-DF2": {"copies_by_their_bonds": {"I to 1 Co and 1 Si": 3, "I to 1 Si": 3, "I to 1 Co and 2 Si": 3}}, "known_errors": ["Against 9 binding energies of H, O and small molecules on Ru, Rh and Ir, derived from measurements, the mean absolute error was 0.33 eV (29% of the mean size) in rev-vdW-DF2, 0.49 (43%) in r²SCAN+rVV10, 0.33 (29%) in optB88-vdW and 0.29 (25%) in RPBE. In rev-vdW-DF2, all of them were too strong. RPBE's error is mostly that of NH₃ and two alkanes, which it binds too weakly or not at all. In rev-vdW-DF2, 7 differences between them of over 0.2 eV (0.61 on average) were 25% off, and 100% had the right sign. So rev-vdW-DF2 missed our pass mark (0.2 eV and 25%, with differences under 50% off and 85% right in sign). Trends between faces are barely tested. No measured case had a halogen, a precursor or a large ligand, or was on Mo or a compound.", "In all 26 whole reactions that were checked against tabulated enthalpies (of metal halides, carbonyls and RuO₄), all four methods put the way from the gaseous precursor to the film too far uphill, by a mean 1.6 to 1.9 eV a molecule (47% to 57% of the mean size). Their spread doesn't show this error, and how it's shared among the steps is unknown.", "That check is of clean faces. Among spectators only two values were checked, water's binding among O on Ru and CO's barrier to burning among O on Rh (with 0.44 of a layer, against the measured 0.5), and the mean absolute error was 0.18 eV (20% of the mean size) in rev-vdW-DF2, 0.33 (37%) in r²SCAN+rVV10, 0.18 (21%) in optB88-vdW and 0.27 (30%) in RPBE. These are too few for a pass.", "A lower arrangement may exist. A fragment that is no step's reactant has seldom had such a start.", "Of 161 random states and tops on covered faces, a search twice as long from another seed found one lower by over 0.1 eV for 29 (18%), by 1.12 eV at most, and only a higher one for 25. It found one for 1 of the 2 that had none.", "In 14 random cases with no spin in the narrower cells, VASP's r²SCAN+rVV10 gave the saddles' heights over their two ends within 0.008 eV of this program's on average (1.0% of their mean size), and 0.04 eV at worst."], "search": "The learned potential PET-MAD relaxed 112 starts, and then 64 changes to the lowest. The starts brought the free molecule down onto the layer or into a hole in it, or took its poses from the clean face, so a lower form may lie behind a barrier. Some were set aside, as two spectators came within bonding distance (15 starts); a spectator rose out of contact with the slab (2 starts). Another learned potential relaxed the lowest again. DFT relaxed 4 of the proposed structures.", "reaction": "CoCp(CO)2(g) → CoCp(CO)2*", "its_energy_eV": {"covered": {"rev-vdW-DF2": -0.52, "r²SCAN+rVV10": -0.59, "optB88-vdW": -0.68, "RPBE": 0.17, "range": "0.85 eV, 173% of their mean size (0.16 eV without RPBE)", "signs": "differ, but only by RPBE's"}, "clean": {"rev-vdW-DF2": -1.32, "r²SCAN+rVV10": -1.62, "optB88-vdW": -1.33, "RPBE": 0.05}}, "rise_from_the_clean_face_eV": {"rev-vdW-DF2": 0.8, "r²SCAN+rVV10": 1.04, "optB88-vdW": 0.65, "RPBE": 0.12, "range": "0.92 eV, 141% of their mean size (0.39 eV without RPBE)", "signs": "agree"}, "entrance": {"about": "A rough estimate of what it costs to get through the layer. PET-MAD pressed the molecule through the layer onto the slab and lifted it off in several ways, and DFT relaxed only the highest point of the lowest one or two, with the height of its centre held and springs that keep its bonds from stretching far, which can raise it. A point whose layer then moved by over 0.8 Å is passed over, so the easiest way in may be lower. It lay 2.8 Å from the slab. That is no saddle, it includes any rearranging of the layer, and the factor has no entropy. In rev-vdW-DF2 it takes 1.1 eV/Å to hold it there, so it's on a steep slope, and the top lies elsewhere. The layer moved by up to 0.7 Å in that relaxation, so a point further in may lie higher.", "above_the_free_molecule_eV": {"rev-vdW-DF2": 0.67, "r²SCAN+rVV10": 0.09, "optB88-vdW": 0.82, "RPBE": 2.87, "range": "2.78 eV, 250% of their mean size (0.73 eV without RPBE)", "signs": "agree"}, "°C": [200, 300, 400], "log10_Boltzmann_factor": {"rev-vdW-DF2": [-7.1, -5.9, -5.0], "r²SCAN+rVV10": [-0.9, -0.8, -0.7], "optB88-vdW": [-8.8, -7.3, -6.2], "RPBE": [-30.6, -25.2, -21.5], "range": [29.7, 24.4, 20.8], "range_without_RPBE": [7.9, 6.5, 5.5]}}, "in_rev-vdW-DF2": {"bonded": "it lies clear of the slab", "bonded_on_the_clean_face": "Co to 1 Co and 1 Si; C to 1 Co", "bonds_to_the_slab_Å": "none, and the nearest contact is 4.62 Å", "own_bonds_Å": {"Co1–C2": 2.11, "Co1–C4": 2.11, "C2–C4": 1.41, "Co1–C6": 2.07, "C4–C6": 1.45, "Co1–C8": 2.1, "C6–C8": 1.42, "Co1–C10": 2.06, "C2–C10": 1.44, "C8–C10": 1.43, "Co1–C12": 1.73, "C12–O13": 1.16, "Co1–C14": 1.73, "C14–O15": 1.16}, "bader_charge_e": 0.02, "bader_charges_e": {"Co1": 0.63, "C2": -0.1, "C4": -0.1, "C6": -0.11, "C8": -0.09, "C10": -0.11, "C12": 0.91, "O13": -1.12, "C14": 0.9, "O15": -1.13}, "work_function_eV": {"the_layer_alone": 4.74, "with_it": 4.38}, "wavenumbers_cm-1": "18 26 31 42 50 53 58 92 113 116 337 345 357 387 472 520 543 578 585 591 627 790 815 820 826 869 905 910 983 1009 1045 1052 1110 1248 1336 1350 1393 1433 1965 2007 3119 3130 3142 3145 3166", "to_the_nearest_spectators_Å": ["H3–I(l) 3.06", "H5–I(l) 3.10", "H3–I(l) 3.31"], "structure_Å": "Co1 0.00 0.00 5.70; C2 1.90 -0.69 5.09; H3 2.10 -1.29 4.21; C4 1.91 0.72 5.18; H5 2.11 1.42 4.37; C6 1.56 1.08 6.54; H7 1.47 2.10 6.91; C8 1.37 -0.11 7.29; H9 1.11 -0.17 8.35; C10 1.53 -1.20 6.39; H11 1.42 -2.25 6.64; C12 -1.20 -1.23 5.51; O13 -2.01 -2.05 5.40; C14 -1.12 1.29 5.46; O15 -1.87 2.17 5.32; I(l) 2.22 -3.80 2.46; I(l) 2.23 3.86 2.47; I(l) 4.30 0.01 2.10"}, "notes": ["CoCp(CO)2* is bound differently on the clean face (Co to 1 Co and 1 Si; C to 1 Co), so the two faces' values are of unlike states."], "run_times": ["a search for a fragment's layers with the learned potential PET-MAD (158 atoms): 3,680 s on 16 vCPUs (AMD EPYC).", "anneals by molecular dynamics, and relaxations with a learned potential, and not DFT (153 atoms): 101 s on one shared H100.", "relaxations with a learned potential, and not DFT, 2 runs (153 to 168 atoms): 2 s each on one shared H100.", "rev-vdW-DF2 relaxation of a slab in our DFT code, 9 runs (153 to 168 atoms): 112 to 1,572 s each on 16 vCPUs (AMD EPYC, Intel Xeon).", "rev-vdW-DF2 single point on a slab in our DFT code, with a search for lower electronic states, 6 runs (153 to 168 atoms): 51 to 1,622 s each on 16 vCPUs (AMD EPYC, Intel Xeon).", "a search for a fragment's poses with the learned potential PET-MAD (159 atoms): 2,742 s on 16 vCPUs (AMD EPYC).", "a search for a fragment's poses among spectators with the learned potential PET-MAD (168 atoms): 3,755 s on 16 vCPUs (AMD EPYC).", "r²SCAN+rVV10 single point on a slab in our DFT code, with a search for lower electronic states, 4 runs (153 to 168 atoms): 370 to 855 s each on 16 vCPUs (AMD EPYC, Intel Xeon).", "optB88-vdW single point on a slab in our DFT code, with a search for lower electronic states, 4 runs (153 to 168 atoms): 133 to 306 s each on 16 vCPUs (AMD EPYC, Intel Xeon).", "RPBE single point on a slab in our DFT code, with a search for lower electronic states, 4 runs (153 to 168 atoms): 117 to 223 s each on 16 vCPUs (AMD EPYC, Intel Xeon).", "a run of our DFT code that needed more memory (168 atoms): 364 s on 16 vCPUs (Intel Xeon).", "rev-vdW-DF2 single point on a slab in our DFT code, with a search for lower electronic states (168 atoms): 385 s on 32 vCPUs (AMD EPYC).", "rev-vdW-DF2 force constants of an adsorbate by finite differences in our DFT code, 3 runs (168 atoms): 1,071 to 3,883 s each on 16 vCPUs (AMD EPYC, Intel Xeon).", "rev-vdW-DF2 relaxation with a molecule's height held in our DFT code, with the learned potential PET-MAD choosing the steps (168 atoms): 1,126 s on 16 vCPUs (Intel Xeon)."]}